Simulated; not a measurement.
{"formula": "MnGa2F6", "space_group": "C2/c", "property": "lattice thermal conductivity", "of": {"temperature_K": 600}, "method": {"name": "the phonons' Boltzmann equation by relaxation times, with three-phonon and isotope scattering but none by spins, and wave-like tunnelling between branches, on forces from r²SCAN+U", "program": "The DFT code and phono3py 4.13, with our own scripts for the force constants", "known_error": "In our tests near 300 K, some in PBEsol, crystals that were too anharmonic for this method or had imaginary modes came out at 0.3 to 4 times the measured value."}, "notes": ["The crystal is taken as perfectly ordered, and any mixing of its elements on one kind of site, as in a solid solution, would usually lower the conductivity, and greatly if their masses differ widely.", "The forces are those of the antiferromagnetic state that was calculated, at 0 K. Heat that the spins carry is left out, and so is their scattering of phonons. That scattering would lower the lattice's part, above all where the spins are disordered. In our test at 300 K, MnF₂, MnO and MnTe, and NiO and Fe₂O₃ with a U, came out at 0.7 to 1.4 times their measured conductivities, but Cr₂O₃ at 3.4 times.", "An element's sites are numbered in the order in which the structure lists them.", "Wavevectors q are in the reciprocal axes of the conventional cell.", "The remaining notes are on the crystal's structure and ground state.", "In our tests on five chlorides and bromides, the gap in r²SCAN with a U was up to 1.5 eV too narrow. We have tested no fluoride, whose gap may be several eV too narrow.", "r²SCAN+U can choose the wrong magnetic order, or give one to a crystal that really has none."], "caution": "Some of these results are doubtful; see the notes after them.", "values": {"conductivity_W_per_m_K": null}, "structure": {"cell": {"a": 10.929, "b": 7.982, "c": 6.862, "beta": 116.13}, "sites": [["Mn", "4e", 0, 0.2355, 0.25], ["Ga", "8f", 0.2125, 0.1708, 0.8358], ["F", "8f", 0.0713, 0.2527, 0.5903], ["F", "8f", 0.1428, 0.0415, 0.3032], ["F", "8f", 0.1608, 0.3851, 0.2614]], "relaxed_in": "r²SCAN+U (U = 1.7 eV on Mn)", "starting_structure": "a calculated one from the Alexandria database"}, "ground_state": {"method": "r²SCAN+U", "program": "dft", "energy_above_hull_meV_per_atom": 30, "magnetic_order": "antiferromagnetic"}, "notes_on_the_results": {"notes": ["The conductivity isn't settled, since the fitted force constants give imaginary phonons, among them one of 9i cm⁻¹ at q = (0, 0, 1/6) (in the Brillouin zone of C2/c), with 64% of its kinetic energy on F (27% on F2 and 19% on F3) and 27% on Ga, which may be the fit's error or a real instability.", "With the imaginary modes simply left out, phono3py gives 0.91 W/(m K) at 600 K, as a mean over directions, with principal values from 0.76 to 1.1. That is by relaxation times and tunnelling, and without four-phonon scattering. It may be far off, and counts as no value. In our test in DFT, five real crystals with modes of up to 110i cm⁻¹ came out at 0.3 to 1.9 times their measured conductivities.", "In its harmonic spectrum, by frozen waves, a mode at Γ or on the zone's boundary is too soft, beside the calculation's noise, to be sure of its frequency or that it's real."]}, "run_times": {"this_property": ["Drawing of randomly displaced supercells: 3 s on 4 vCPUs (AMD EPYC).", "r²SCAN+U single point, 44 runs (spin-polarised): from 16 s (108 atoms, 2 k-points) to 2.4 min (180 atoms, 6 k-points) on 16 vCPUs (AMD EPYC), summing to 34 min.", "PBEsol+U single point, 2 runs (36 atoms, spin-polarised): 18 s (24 k-points) and 18 s (72 k-points) on 16 vCPUs (AMD EPYC).", "PBEsol+U relaxation (36 atoms, 24 k-points, spin-polarised, 6 steps): 25 s on 16 vCPUs (AMD EPYC).", "PBEsol+U single point with band energies, 2 runs (36 atoms, 72 k-points, spin-polarised): 30 s (bands at 25 k-points) and 43 s (bands at 53 k-points) on 16 vCPUs (AMD EPYC).", "PBEsol+U DFPT permittivity and Born charges with their ground state (36 atoms, 24 k-points, further k-points of its own for the field's response, spin-polarised): 72 s on 16 vCPUs (AMD EPYC).", "phono3py, harmonic phonons, after a fit of force constants to given forces (18 atoms, 350 q-points): 1.7 min on 16 vCPUs (AMD EPYC).", "phono3py, phonon Boltzmann transport by relaxation times with three-phonon scattering, after a fit of force constants to given forces (18 atoms, 350 q-points): 3.0 min on 16 vCPUs (AMD EPYC).", "Together these used 11 vCPU-hours."]}}